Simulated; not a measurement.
{"formula": "Cr(SeO3)F", "space_group": "P-1", "property": "magnetic ordering temperature, exchange couplings and magnons", "method": {"name": "r²SCAN+U (U = 1 eV on Cr) fit to collinear orders' energies, with a classical Monte Carlo", "program": "The DFT code and UppASD 6.0.2", "known_error": "On oxides and fluorides with a U it was mostly too low, and came within a quarter of the measured ordering temperature for 7 of 9 in our first test but only 1 of 11 in a second, where it gave 0.1 to 2 times the measured one, and it was far too high for a ferromagnetic iodide."}, "notes": ["The couplings are from the energies of collinear orders, with the relaxed crystal held. 24 runs were made, in cells of up to 24 atoms. The k-meshes have 36 to 72 points.", "The magnons are from linear spin-wave theory without anisotropy.", "The Curie–Weiss temperature is much rougher than an ordering temperature, and can have the wrong sign where couplings compete.", "A coupling's neighbours are the number of such pairs that an atom of its first site has, on average.", "With the same couplings, quantum spins S would have mean-field and Curie–Weiss temperatures (S + 1)/S times as large as these classical ones.", "With a U the couplings and magnons may still be too strong. Classical spins order too low, which can hide that in the temperature.", "The remaining notes are on the crystal's structure and ground state.", "In our tests on oxides, the gap in r²SCAN with a U missed measured ones by 0.5 eV on average, and was about as often too wide as too narrow.", "r²SCAN+U can choose the wrong magnetic order, or give one to a crystal that really has none."], "values": {"neel_temperature_K": 37, "mean_field_temperature_K": 76, "curie_weiss_temperature_K": -52, "model_keeps_the_order": true, "magnon_bandwidth_meV": 15, "fastest_magnon_speed_km_per_s": 6.3, "slowest_magnon_speed_km_per_s": 1.7, "mean_spins_with_what_they_induce_μB": {"Cr": 3.0}, "chief_couplings": [{"pair": "Cr–Cr", "distance_Å": 3.1, "neighbours": 1, "spins": "parallel", "J_meV": 2.48}, {"pair": "Cr–Cr", "distance_Å": 3.89, "neighbours": 2, "spins": "opposed", "J_meV": -7.72}, {"pair": "Cr–Cr", "distance_Å": 4.72, "neighbours": 1, "spins": "opposed", "J_meV": -0.53}, {"pair": "Cr–Cr", "distance_Å": 4.92, "neighbours": 1, "spins": "opposed", "J_meV": -0.58}, {"pair": "Cr–Cr", "distance_Å": 4.96, "neighbours": 1, "spins": "opposed", "J_meV": -0.07}, {"pair": "Cr–Cr", "distance_Å": 5.23, "neighbours": 1, "spins": "parallel", "J_meV": -0.01}, {"pair": "Cr–Cr", "distance_Å": 5.29, "neighbours": 1, "spins": "parallel", "J_meV": -0.01}, {"pair": "Cr–Cr", "distance_Å": 5.41, "neighbours": 1, "spins": "parallel", "J_meV": 0.04}, {"pair": "Cr–Cr", "distance_Å": 6.27, "neighbours": 2, "spins": "opposed", "J_meV": 0.08}, {"pair": "Cr–Cr", "distance_Å": 6.31, "neighbours": 2, "spins": "parallel", "J_meV": 0.3}, {"pair": "Cr–Cr", "distance_Å": 6.56, "neighbours": 1, "spins": "opposed", "J_meV": -0.04}, {"pair": "Cr–Cr", "distance_Å": 6.67, "neighbours": 2, "spins": "parallel", "J_meV": -0.02}, {"pair": "Cr–Cr", "distance_Å": 7.41, "neighbours": 2, "spins": "opposed", "J_meV": -0.03}]}, "structure": {"cell": {"a": 3.886, "b": 6.267, "c": 6.313, "alpha": 101.98, "beta": 89.93, "gamma": 101.75}, "sites": [["Cr", "2i", 0.0721, 0.2163, 0.1795], ["Se", "2i", 0.205, 0.7778, 0.3295], ["O", "2i", 0.0389, 0.1181, 0.8541], ["O", "2i", 0.1214, 0.2691, 0.4952], ["O", "2i", 0.2135, 0.5297, 0.1779], ["F", "2i", 0.4273, 0.7944, 0.8167]], "relaxed_in": "r²SCAN+U (U = 1 eV on Cr)", "starting_structure": "a calculated one from the Open Quantum Materials Database"}, "ground_state": {"method": "r²SCAN+U", "program": "dft", "energy_above_hull_meV_per_atom": 0, "magnetic_order": "antiferromagnetic"}, "notes_on_the_results": {"notes": ["They are fitted to E = −Σ J e·e over pairs of unit vectors, so a positive J favours parallel spins. There are 13 couplings, out to 7.4 Å, which take in those of longer bonds. The fit has no separate term for 5 bonds within that reach, the shortest at 4.98 Å, so their couplings are either missing or taken in by others. The fit misses the energies by 0.00 meV per spin, where those energies span 19 meV per spin.", "All of one atom's couplings add up to: Cr +19.6 meV. In such a sum each counts as positive where it favours this order. In the model, parallel spins lie 17 meV per spin above this order, with the structure held.", "In the model this order is stable against every small turn, so no spiral, canting or other order lies lower."]}, "run_times": {"this_property": ["r²SCAN+U single point, 22 runs (24 atoms, spin-polarised): from 4 s to 18 s (both of those: 36 k-points) on 16 vCPUs, summing to 4.2 min.", "r²SCAN+U single point, 2 runs (12 atoms, 72 k-points, spin-polarised): 10 to 13 s each on 4 vCPUs (AMD EPYC).", "UppASD, classical Heisenberg Monte Carlo temperature scan with the model's ground state and spin waves (4 spins and 36 couplings per cell, supercells of some thousands of spins): 16 s on 16 vCPUs (Intel Xeon).", "Together these used 73 vCPU-minutes."]}}